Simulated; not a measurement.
{"reaction": "WO2Br2 → WOBr2 + O", "what": "Loss of O from dibromodioxotungsten as an atom, in the gas", "about": "Each species is calculated as one uncharged molecule in vacuum, in its lowest form found, whatever its form in a real solid, liquid or vapour. Molecules are chosen to fill series, and some have never been made.", "series": ["Loss of O from WO2Z2 as an atom, in the gas"], "method": {"program": "The DFT code, in Gaussian basis sets, with all electrons and scalar relativity (X2C).", "structures": "Shapes, conformers and spins were searched with the learned potential OrbMol-v2. The lowest few of each spin were then relaxed in PBE0-D3(BJ), which also gave the harmonic vibrations. That used x2c-TZVPPall on C and H, and the energies' basis on other atoms.", "energies": "Single points on those structures, each with a search for lower electronic states, in x2c-TZVPPall (quadruple zeta from K on) with added diffuse functions, and with no counterpoise correction. Open shells are unrestricted, and so is a singlet where that lowers it. Each species has the spin that is lowest in ωB97M-V, which is the main method. ωB97M(2) is a double hybrid. Its second-order term can fail badly for a partly filled d shell, above all in the first row.", "CCSD(T)": "On restricted Hartree–Fock orbitals, in x2c-TZVPPall, plus MP2's change on going to x2c-QZVPPall with added diffuse functions. Hf to Hg instead have cc-pwCVTZ-PP and cc-pwCVQZ-PP, with core potentials. The valence is correlated, with any shells just under it, and the rest is frozen. It isn't extrapolated to a complete basis.", "thermal_terms": "An ideal gas at 1 bar, of rigid rotors with PBE0-D3(BJ)'s unscaled harmonic vibrations. The entropy of modes under about 100 cm⁻¹ is damped by Grimme's formula. Only one conformer counts, so entropies and free energies of floppy molecules are rough. All the methods share these terms, and the spin–orbit shift.", "charges_and_bond_orders": "Intrinsic charges and spin populations come from the DFT code's own form of intrinsic atomic orbitals, and bond orders are Wiberg–Mayer indices in similar orbitals.", "spin_orbit_coupling": "Its shift is that of self-consistent two-component PBE0, in a triple-zeta basis with spin–orbit core potentials on heavy atoms. A light degenerate radical has its first-order lowering instead, and a free F, Cl or Br atom has its hydride's shift plus that lowering (an atom's from the DFT code's built-in PBE atom)."}, "check_against_measurements": "This reaction counts as unchecked, as the check had too few cases like it. On 30 measured transition metals' bond enthalpies (nearly all to F, Cl or methyl, and none of them to Zr or Hf), ωB97M-V is off by a mean of 18 kJ/mol (4.8%), and passes the marks that were set beforehand.", "check_of_the_search": "Of 139 random reactions that were searched again, with 2.5 times the effort and other random starts, 0 of 263 species and 2 of 32 saddles came out over 4 kJ/mol lower. The largest fall in a barrier was 41 kJ/mol (13%). The reaction enthalpies moved by a mean of 0.1 kJ/mol (0.04%). That leaves out 1 whose repeat hadn't ended.", "doubts": ["Some of these results are doubtful; see the notes after them."], "products_less_reactants": {"enthalpy_at_298_K_kJ_per_mol": {"ωB97M-V": 650.5, "PBE0-D3(BJ)": 656.8, "r²SCAN-D4": 698.7, "ωB97M(2)": 689.6, "CCSD(T)": 678.8}, "agreement": "The 5 values agree on its sign. They span 48 kJ/mol, or 7% of ωB97M-V's.", "its_parts_kJ_per_mol": {"ωB97M-V electronic energy": 661.6, "spin–orbit shift": -5.7, "PBE0-D3(BJ) zero-point energy": -10.3, "heating to 298 K": 4.8}, "PBE0-D3(BJ)_entropy_at_298_K_J_per_mol_K": 159, "ωB97M-V_Gibbs_energy_at_1_bar_kJ_per_mol": {"298 K": 603, "500 K": 571, "700 K": 540}, "D3(BJ)_dispersion's_part_of_PBE0's_value_kJ_per_mol": 4.6}, "the_broken_bond_in_PBE0-D3(BJ)": {"ligand": "O", "distances_Å": {"W–O": 1.686}, "bond_order": 1.85, "relaxed_force_constant_N_per_m": 932, "ligand's_intrinsic_charge_e": -0.52, "ligand's_Bader_charge_e": -0.84, "electronic_energy_to_part_the_unrelaxed_fragments_kJ_per_mol": 714, "their_relaxation_afterwards_kJ_per_mol": {"the rest": -46, "the ligand": 0}}, "ceilings_on_the_rate": {"method": "A rough ceiling, as no path was searched: the equilibrium constant, times the rate at which the two products would rejoin if every collision of hard spheres 5 Å across did so, and at most kT/h. A barrier to rejoining, a change of spin or the need to line up makes the real rate lower, perhaps by powers of ten. It's the forward rate alone, in the high-pressure limit, so a small molecule at a reactor's pressure can be far slower, and a surface far faster. The rates aren't checked against measurements, and an error of 10 kJ/mol changes one 8-fold at 300 °C. The methods share their entropies, whose error can be tenfold too, and isn't in the spread.", "200 °C": {"log10_of_the_rate_per_s": {"ωB97M-V": -53.5, "PBE0-D3(BJ)": -54.2, "r²SCAN-D4": -58.9, "ωB97M(2)": -57.9, "CCSD(T)": -56.7}, "spread_across_methods_in_powers_of_ten": 5.3, "in_ωB97M-V": {"set_by": "the products' parting", "ΔH_kJ_per_mol": 651, "log10_of_the_prefactor_of_exp(−ΔH/RT)_per_s": 18.3}}, "300 °C": {"log10_of_the_rate_per_s": {"ωB97M-V": -41.1, "PBE0-D3(BJ)": -41.6, "r²SCAN-D4": -45.5, "ωB97M(2)": -44.6, "CCSD(T)": -43.6}, "spread_across_methods_in_powers_of_ten": 4.4, "in_ωB97M-V": {"set_by": "the products' parting", "ΔH_kJ_per_mol": 651, "log10_of_the_prefactor_of_exp(−ΔH/RT)_per_s": 18.3}}, "400 °C": {"log10_of_the_rate_per_s": {"ωB97M-V": -32.3, "PBE0-D3(BJ)": -32.8, "r²SCAN-D4": -36.0, "ωB97M(2)": -35.3, "CCSD(T)": -34.5}, "spread_across_methods_in_powers_of_ten": 3.7, "in_ωB97M-V": {"set_by": "the products' parting", "ΔH_kJ_per_mol": 651, "log10_of_the_prefactor_of_exp(−ΔH/RT)_per_s": 18.2}}}, "species": [{"species": "WO2Br2", "name": "dibromodioxotungsten", "formula": "Br2O2W", "spin": "singlet", "starts_relaxed": {"by the learned potential": 16, "by DFT, until clearly higher": 3}, "in_PBE0-D3(BJ)": {"bonds_to_the_centre": [{"ligand": "O", "count": 2, "distances_Å": {"W–O": 1.686}, "bond_order": 1.85, "relaxed_force_constant_N_per_m": 932, "ligand's_intrinsic_charge_e": -0.52}, {"ligand": "Br", "count": 2, "distances_Å": {"W–Br": 2.392}, "bond_order": 0.93, "relaxed_force_constant_N_per_m": 258, "ligand's_intrinsic_charge_e": -0.27}], "angles_degrees": {"Br–W–Br": [113], "Br–W–O": [109], "O–W–O": [107]}, "centre's_charge_e": {"intrinsic": 1.58, "Bader": 2.58}, "dipole_moment_D": 2.22, "highest_filled_level_eV": -9.36, "orbital_gap_eV": 5.98, "zero_point_energy_kJ_per_mol": 22.0, "entropy_at_298_K_J_per_mol_K": 365, "strongest_harmonic_infrared_bands_[cm⁻¹,km/mol]": [[262, 6], [315, 60], [371, 6], [1023, 151], [1070, 102]], "atoms_Å": "W 0.000 0.000 0.000; O 1.250 -0.894 -0.693; O 0.546 1.590 0.128; Br -0.452 -0.852 2.189; Br -1.901 -0.059 -1.450"}}, {"species": "WOBr2", "name": "dibromooxotungsten", "formula": "Br2OW", "spin": "triplet", "⟨S²⟩_in_ωB97M-V": 2.013, "spins_tried": ["singlet", "triplet"], "electronic_energies_of_other_low_spins_over_this_one_kJ_per_mol": {"broken-symmetry singlet (a mixture of spins, with ⟨S²⟩ = 0.64 in ωB97M-V)": {"ωB97M-V": 9.1, "PBE0-D3(BJ)": 17.2, "r²SCAN-D4": 5.0, "ωB97M(2)": 8.5}}, "starts_relaxed": {"by the learned potential": 34, "by DFT, until clearly higher": 10}, "in_PBE0-D3(BJ)": {"bonds_to_the_centre": [{"ligand": "O", "count": 1, "distances_Å": {"W–O": 1.668}, "bond_order": 2.04, "relaxed_force_constant_N_per_m": 973, "ligand's_intrinsic_charge_e": -0.48}, {"ligand": "Br", "count": 2, "distances_Å": {"W–Br": 2.406}, "bond_order": 0.91, "relaxed_force_constant_N_per_m": 238, "ligand's_intrinsic_charge_e": -0.35}], "angles_degrees": {"Br–W–Br": [123], "Br–W–O": [118]}, "centre's_charge_e": {"intrinsic": 1.17, "Bader": 1.87}, "centre's_intrinsic_spin_population": 2.04, "dipole_moment_D": 0.86, "highest_filled_level_eV": -6.78, "orbital_gap_eV": 3.44, "zero_point_energy_kJ_per_mol": 11.7, "entropy_at_298_K_J_per_mol_K": 363, "strongest_harmonic_infrared_bands_[cm⁻¹,km/mol]": [[174, 1], [255, 6], [298, 64], [1071, 150]], "atoms_Å": "W 0.000 0.000 0.000; O 0.651 -0.983 -1.180; Br 0.177 2.384 -0.272; Br -1.069 -1.036 1.891"}}, {"species": "O", "name": "oxygen atom", "formula": "O", "smiles": "[O]", "spin": "triplet", "⟨S²⟩_in_ωB97M-V": 2.004}], "notes_on_the_results": {"doubts": ["ωB97M-V's reaction energy is 28 kJ/mol below CCSD(T)'s 690 (both electronic), so the main value is unsure.", "In ωB97M-V the broken-symmetry singlet (a mixture of spins, with ⟨S²⟩ = 0.64 in ωB97M-V) of WOBr2 is only 9 kJ/mol higher, which is too little to be sure of its spin."]}, "run_times": ["search over shapes, conformers and spins, with the learned potential OrbMol-v2, 2 runs (4 to 5 atoms): 15 to 17 s each on 4 vCPUs (AMD EPYC).", "PBE0-D3(BJ) relaxations and vibrations, in the DFT code, 3 runs (1 to 5 atoms): 5 to 3,064 s each on 4 vCPUs (AMD EPYC, Intel Xeon).", "single points in four functionals, with PBE0's charges and bond orders, in the DFT code, 4 runs (1 to 5 atoms): 4 to 232 s each on 4 vCPUs (AMD EPYC).", "PBE0 single points without and with spin–orbit coupling, in the DFT code, 3 runs (1 to 5 atoms): 5 to 61 s each on 4 vCPUs (AMD EPYC).", "CCSD(T) in a triple-zeta basis, and MP2 in a quadruple-zeta one, in the DFT code, 2 runs (4 to 5 atoms): 43 to 156 s each on 16 vCPUs (AMD EPYC).", "CCSD(T) in a triple-zeta basis, and MP2 in a quadruple-zeta one, in the DFT code (1 atoms): 4 s on 4 vCPUs (AMD EPYC).", "PBE0-D3(BJ) single points of the two unrelaxed fragments, in the DFT code (4 atoms): 16 s on 4 vCPUs (AMD EPYC)."]}